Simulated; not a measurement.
{"formula": "SrSiN2", "space_group": "P2_1/c", "property": "refractive index and optical absorption", "method": {"name": "r²SCAN by independent particles, moved to HSE06's gap, without excitons, local fields, phonons or spin–orbit coupling", "program": "dft", "known_error": "In our tests on 54 crystals with direct gaps over 1.2 eV, it missed the refractive index measured below the gap by 3% on average, while Abbe numbers were about a quarter too high, and absorption near the edge was often only half the measured."}, "notes": ["The remaining notes are on the crystal's structure and ground state.", "The gap in r²SCAN is typically 20 to 30% too narrow, by our tests."], "values": {"refractive_index_at_long_wavelengths": 2.07, "electronic_permittivity": 4.28, "refractive_index_at_589_nm": 2.12, "refractive_index_at_589_nm_by_polarisation": {"at 44° from c": 2.11, "at 20° from a": 2.12, "along b": 2.12}, "birefringence_at_long_wavelengths": 0.015, "birefringence_at_589_nm": 0.016, "abbe_number": 31, "onset_of_direct_absorption_at_1_per_μm_eV": 4.69, "onset_above_band_gap_eV": 0.62, "onset_of_direct_absorption_at_10_per_μm_eV": 5.23, "direct_absorption_at_589_nm_per_μm": 0, "efficiency_of_an_ideal_solar_cell_0.5_μm_thick_by_direct_absorption_percent": 0.0}, "structure": {"cell": {"a": 5.994, "b": 7.274, "c": 5.509, "beta": 113.49}, "sites": [["Sr", "4e", 0.1617, 0.0707, 0.3241], ["Si", "4e", 0.3926, 0.6413, 0.4343], ["N", "4e", 0.282, 0.7274, 0.1188], ["N", "4e", 0.2932, 0.0899, 0.9162]], "relaxed_in": "r²SCAN", "starting_structure": "a measured one from the Crystallography Open Database"}, "measured": ["The measured optical gap is about 4.2 eV, at an unstated temperature, taken here to be of the form with space group P2_1/c (Duan et al., Chemistry of Materials, 2008).", "A measured optical gap includes the effect of vibrations, which usually narrow it, by as much as 1 eV in the widest gaps. The exciton's binding lowers it too, and only some calculations include that. It can lie above a calculated one where the gap is indirect or forbidden, or where it is read from a Tauc plot, which depends on the kind of transition that is assumed."], "ground_state": {"method": "r²SCAN", "program": "dft", "energy_above_hull_meV_per_atom": 0, "magnetic_order": "none"}, "notes_on_the_results": {"notes": ["Every transition is moved up by 0.68 eV, which makes the least direct gap 4.22 eV, as in HSE06. The band gap in HSE06 is 4.08 eV, and without phonons nothing is absorbed between the two.", "The transition across r²SCAN's least direct gap, at Γ, is weak: its Kane energy 2|p|²/m is 0.01 eV, as a mean over polarisations. That is summed over the 2 transitions within about 0.03 eV of the lowest. The first transition at that point whose mean Kane energy is 1 eV or more lies 1.09 eV higher.", "Direct absorption that is under 1 per μm, but can still matter in a thick piece, begins at the least direct gap of 4.22 eV.", "Some polarisation reaches 1 per μm at 4.61 eV, and at 4.99 eV all of them do, a spread of 0.38 eV.", "Up to 11 eV, the mean ε₂, smoothed, has a peak of 6.0 at 7.6 eV.", "The onsets share the error of HSE06's gap. In our tests on crystals other than halides to which it gave 4 to 6 eV, HSE06 missed 14 measured band gaps by 0.4 eV on average, nearly always too narrow, and 28 edges of absorption by as much, either way."]}, "run_times": {"this_property": ["HSE06 single point with band energies (16 atoms, 24 k-points, bands at 3 k-points): 48 s on 16 vCPUs (AMD EPYC).", "r²SCAN single point with independent-particle optics, 2 runs (16 atoms, 90 k-points): 11 s (1 k-point for the optics, 48 empty bands) and 3.4 min (68 empty bands) on 4 vCPUs (AMD EPYC).", "Together these used 27 vCPU-minutes."]}}